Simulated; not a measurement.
{"formula": "ScNbCo2Sb2", "space_group": "Pmn2_1", "property": "piezoelectric response", "method": {"name": "r²SCAN, from the Berry phases and stresses of strained cells, the Born charges and the vibrations at Γ, at 0 K", "program": "dft", "known_error": "In our tests of r²SCAN on three crystals like wurtzite, d₃₃ was 2 to 20% from the measured one, and a soft crystal's coefficients, or those whose electrons' and atoms' parts largely cancel, can be much further off."}, "notes": ["The coefficients are the independent ones of one domain, in Voigt's notation, with x along a and y in the plane of a and b. e is for a held strain, and d for a free crystal. Both change sign in the inverted crystal.", "The values leave out spin–orbit coupling.", "The remaining notes are on the crystal's structure and ground state.", "r²SCAN puts the magnetic metals Cr, Fe and Co too low in energy beside many of their compounds, so one that has been made can seem unstable, most of all where that element is among its competing phases."], "caution": "The crystal's structure or ground state is in some doubt; see the notes after the results.", "values": {"largest_longitudinal_e_C_per_m2": 0.8, "largest_longitudinal_d_pC_per_N": 5.0, "largest_shear_d_pC_per_N": 8.9, "size_of_hydrostatic_d_pC_per_N": 0.8, "largest_longitudinal_g_mV_m_per_N": 20.5, "largest_thickness_coupling_k2_percent": 1.1, "largest_shear_thickness_coupling_k2_percent": 2.4, "largest_clamped_film_e31f_C_per_m2": 0.73, "largest_harvesting_figure_GPa": 2.2, "e_C_per_m2": {"e15": 0.66, "e24": -0.48, "e31": 0.69, "e32": -0.46, "e33": 0.13}, "d_pC_per_N": {"d15": 8.9, "d24": -6.3, "d31": 4.1, "d32": -3.6, "d33": 0.3}, "elastic_constants_GPa": {"C11": 253, "C12": 101, "C13": 74.1, "C22": 248, "C23": 74.4, "C33": 281, "C44": 76.0, "C55": 74.7, "C66": 102}}, "structure": {"cell": {"a": 4.23, "b": 8.453, "c": 5.98}, "sites": [["Sc", "2a", 0, 0.1239, 0], ["Nb", "2a", 0, 0.6253, 0.0172], ["Co", "2a", 0, 0.3851, 0.2729], ["Co", "2a", 0, 0.86, 0.2432], ["Sb", "2a", 0, 0.123, 0.4998], ["Sb", "2a", 0, 0.6274, 0.5187]], "relaxed_in": "r²SCAN", "starting_structure": "a calculated one from the Open Quantum Materials Database"}, "ground_state": {"method": "r²SCAN", "program": "dft", "energy_above_hull_meV_per_atom": 10, "magnetic_order": "none"}, "notes_on_the_results": {"notes": ["The longitudinal e is largest in size along (x, y, z) = (0.80, 0.00, 0.60), at +0.80 C/m². Of that, +0.21 comes from the electrons with the atoms held, and +0.59 from the atoms' shifts, to which the vibration at 236 cm⁻¹ (60% Co, 19% Sb and 11% Nb, by kinetic energy) gives +0.37.", "A plate's most nearly longitudinal thickness vibration has a coupling k² of up to 1.1%, with the plate's normal along (x, y, z) = (0.80, 0.00, 0.59). Along it, the static permittivity with the cell held is 27.2, and the stiffness against stretching is 243 GPa. A shear thickness vibration's k² is up to 2.4%, with the normal along a. Its motion is along (x, y, z) = (0.00, 0.00, 1.00), with an e of 0.66 C/m² in size and a stiffness at zero field of 74.7 GPa. The static permittivity along that normal is 27.1.", "In a film that its substrate holds in the plane, the transverse coefficient e₃₁,f, which is the charge on its faces for a stretch in the plane, is up to 0.73 C/m² in size, with the film's normal along (x, y, z) = (0.00, 0.52, 0.85). With that normal, e₃₁,f is +0.73 C/m² for a stretch along (x, y, z) = (1.00, 0.00, 0.00), against +0.07 for one across that. Of the +0.73, +0.20 comes from the electrons with the atoms held, and +0.53 from the atoms' shifts. The harvesting figure e₃₁,f²/ε is up to 2.2 GPa, with the normal along (x, y, z) = (0.00, 0.52, 0.85), where the film's relative permittivity is 27.6.", "In size, the largest longitudinal d is 5.0 pC/N, along (x, y, z) = (0.81, 0.00, 0.58). The largest voltage coefficient g of a plate with electrodes on its faces, which is d over the free crystal's permittivity, both along its normal, is 20.5 mV m/N, along (x, y, z) = (0.81, 0.00, 0.58). The largest shear coefficient of any cut is 8.9 pC/N in size, with the field along a, and the shear in a plane that contains the field. The hydrostatic coefficient, which is the polarisation that an equal pressure on all sides gives, is 0.8 pC/N in size. For a field along the polar axis, in whichever sense gives the larger result, the least of the three principal strain coefficients is −3.6 pC/N.", "The remaining notes are on the crystal's structure and ground state.", "The crystal lies 10 meV per atom above another structure of this formula, one from our own calculations in space group I-42d.", "Without spin–orbit coupling, a narrow gap in r²SCAN of a compound of Sb, Te, Hg or Tl can be too wide as well as too narrow."]}, "run_times": {"this_property": ["r²SCAN DFPT Γ-point phonons, permittivity and Born charges with their ground state (12 atoms, 108 k-points, further k-points of its own for the field's response): 1.8 min on 16 vCPUs (Intel Xeon).", "r²SCAN single point with Berry-phase polarisation, 7 runs (12 atoms, 192 k-points): 89 s to 2.4 min each on 4 vCPUs (Intel Xeon), summing to 13 min.", "Together these used 80 vCPU-minutes."]}}